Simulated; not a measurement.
{"formula": "Pr(OH)2Cl", "space_group": "P2_1/m", "property": "band gap", "method": {"name": "HSE06, without phonons or spin–orbit coupling", "program": "our DFT code"}, "notes": ["Real 4f levels can lie within the gap, and absorb light below it.", "The remaining notes are on the crystal's structure and ground state.", "Pr is calculated as trivalent, with its 4f electrons held in the core, so their moment and levels are left out. Its PAW file is pslibrary's, regenerated with an added f projector that was set by agreement with VASP.", "Pr's filled 4f level can really lie above the anions' bands, and narrow the gap greatly. Pr₂O₃'s measured optical gap is 3.9 eV (quoted by Boust et al., arXiv:2110.00400), while in our test HSE06 gave 5.3 with Pr's 4f shell frozen."], "structure": {"cell": {"a": 6.27, "b": 3.934, "c": 6.909, "beta": 113.68}, "sites": [["Pr", "2e", 0.1865, 0.25, 0.3639], ["O", "2e", 0.0769, 0.25, 0.6663], ["O", "2e", 0.6011, 0.25, 0.4193], ["H", "2e", 0.2043, 0.25, 0.8038], ["H", "2e", 0.6126, 0.25, 0.2842], ["Cl", "2e", 0.7468, 0.25, 0.9417]], "relaxed_in": "r²SCAN", "starting_structure": "a calculated one, made by putting other elements into a structure from the Materials Project or the Crystallography Open Database and relaxing it with the learned potential PET-OMat"}, "values": {"band_gap_eV": 6.45, "gap_type": "direct", "valence_top_at": "Γ", "conduction_bottom_at": "Γ", "least_direct_gap_eV": 6.45}, "ground_state": {"method": "r²SCAN", "program": "our DFT code", "energy_above_hull_meV_per_atom": 0, "band_gap_eV": 5.46, "magnetic_order_without_4f_moments": "none"}, "notes_on_the_results": {"notes": ["The remaining notes are on the crystal's structure and ground state.", "An estimate puts this formula's other structure higher. It rests on a stored DFT result in VASP's r²SCAN, shifted by a fit to the scale of our DFT code's r²SCAN. Only the shift depends on a structure that a learned potential relaxed."], "on_the_method": {"known_error": "In our tests on 19 crystals other than halides to which it gave over 6 eV, HSE06 missed the measured gap, mostly an edge of absorption, by 0.65 eV on average, and was usually too narrow."}}, "run_times": {"this_property": ["Our DFT code, HSE06 single point with band energies (12 atoms, 45 k-points, bands at 5 k-points): 42 s on 16 vCPUs (Intel Xeon)."]}}